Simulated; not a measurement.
{"formula": "FeAl3", "space_group": "P4_2/mnm", "property": "band gap under pressure", "method": {"name": "r²SCAN, from cells of slightly less and more volume with the shape and atoms relaxed, at 0 K", "program": "dft", "known_error": "In our tests of r²SCAN on nine mostly stiff crystals without moments, the gap's dE/d ln V was on average 1.0 eV from the measured one and its dE/dP 7 meV per GPa, though a soft crystal's error per GPa can be many times that."}, "notes": ["The remaining notes are on the crystal's structure and ground state.", "r²SCAN puts the magnetic metals Cr, Fe and Co too low in energy beside many of their compounds, so one that has been made can seem unstable, most of all where that element is among its competing phases.", "In an intermetallic compound, boride, carbide or silicide of a transition metal, the gap in r²SCAN can be too wide as well as too narrow."], "caution": "Some of these results are doubtful; see the notes after them.", "values": {"gap_slope_with_pressure_meV_per_GPa": -20.6, "gap_slope_with_log_volume_eV": 2.44, "least_direct_gap_slope_with_log_volume_eV": 0.75, "hydrostatic_bulk_modulus_GPa": 119}, "structure": {"cell": {"a": 6.239, "c": 6.266}, "sites": [["Fe", "4f", 0.1545, 0.1545, 0], ["Al", "4c", 0, 0.5, 0], ["Al", "8j", 0.344, 0.344, 0.2628]], "relaxed_in": "r²SCAN", "starting_structure": "a calculated one from the Alexandria database"}, "ground_state": {"method": "r²SCAN", "program": "dft", "energy_above_hull_meV_per_atom": 19, "band_gap_eV": 0.28, "magnetic_order": "none"}, "notes_on_the_results": {"notes": ["With 1% less and more volume (steps of 0.01 in ln V), and the shape and atoms relaxed, the pressure changes by +1.21 and −1.16 GPa, which is a bulk modulus of 119 GPa. Each 1% of volume changes a by 0.24% and c by 0.52%.", "The r²SCAN gap changes by −25 meV when squeezed and by +24 meV when stretched, so dE/d ln V is 2.44 eV and dE/dP is −20.6 meV per GPa.", "The least direct gap changes by −8 meV when squeezed and by +7 meV when stretched, so its dE/d ln V is 0.75 eV and its dE/dP is −6.3 meV per GPa.", "A slope of under 1 eV in the volume is within the method's error, so even its sign is unsure."]}, "run_times": {"this_property": ["r²SCAN relaxation in a fixed cell, 5 runs (16 atoms, 150 k-points): from 4 s (1 step) to 12 s (4 steps) on 16 vCPUs, summing to 35 s.", "r²SCAN single point with band energies, 3 runs (16 atoms, 5×5×5 k-mesh, bands at 61 k-points): 4 to 6 s each on 16 vCPUs, summing to 14 s.", "Together these used 13 vCPU-minutes."]}}